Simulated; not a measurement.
{"formula": "LaNiRu", "space_group": "Imma", "property": "optical response and colour of a metal", "method": {"name": "r²SCAN", "program": "dft", "known_error": "In our tests on 21 metals, its reflectance near 633 nm missed the measured one by 4 percentage points in the median, but by 19 to 28 in copper, TiN and AuAl₂, and in an earlier test by 38 in VN."}, "notes": ["The spectrum is that of independent particles, without local fields or spin–orbit coupling. The free electrons' damping isn't calculated, but taken as 0.1 eV. The transitions between bands are smeared by 0.1 eV, and their lifetimes, which would smooth peaks and dips, are left out.", "A reflectance is a flat surface's at normal incidence, and the colour is that of its mirror reflection in daylight. They and ε are means over polarisations. The film is free-standing and has that mean ε, and the sunlight is AM1.5G. The sphere is far smaller than the wavelength, and a value for a range is a mean over photon energy. The dip is the lowest clear local minimum from 390 to 750 nm, and its place is only rough.", "These are the figures of the magnetic order that is given, and can change much with that order. The plasma energy and colour can be far off if the moments are false. r²SCAN misplaces the f levels of La, so the transitions from or to them are unreliable.", "The lowest plasmon is taken as the first energy at which ε₁ rises through zero with an ε₂ under 2, or under 5 if that zero is sharp. The strongest peak of energy loss can lie far higher. Over 8 eV ε₁ often grazes zero, so the plasmon can be many eV wide, and another zero could have counted. Its energy hasn't been tested against measurement."], "caution": "The crystal's structure or ground state is in some doubt; see the notes after the results.", "structure": {"cell": {"a": 5.076, "b": 5.319, "c": 7.798}, "sites": [["La", "4e", 0, 0.25, 0.6206], ["Ni", "4a", 0, 0, 0], ["Ru", "4c", 0.25, 0.25, 0.25]], "relaxed_in": "r²SCAN", "starting_structure": "a calculated one from the Open Quantum Materials Database"}, "values": {"unscreened_plasma_energy_of_free_electrons_eV": 3.69, "least_unscreened_plasma_energy_over_polarisations_eV": 2.39, "polarisation_of_plasmon_and_onset": "along a", "lowest_plasmon_eV": 11.0, "interband_onset_eV": null, "reflectance_percent": {"450 nm": 54, "550 nm": 57, "633 nm": 59, "650 nm": 60}, "permittivity_at_633_nm": {"ε1": -0.89, "ε2": 27}, "dip_in_reflectance": {"wavelength_nm": 480, "reflectance_percent": 53}, "interband_ε2": {"0.5 eV": 79, "0.75 eV": 56, "1 eV": 48, "1.25 eV": 40, "1.5 eV": 35, "2 eV": 27, "3 eV": 22, "5 eV": 8.8}, "plasmonic_quality_−ε1/ε2_at_633_nm": 0.03, "colour_CIELAB": {"L*": 80, "a*": 2, "b*": 2, "C*": 3}, "sunlight_absorbed_by_an_opaque_piece_percent": 39, "daylight_through_a_10_nm_film_percent": 18, "width_of_hyperbolic_range_eV": 0.0, "absorption_of_a_small_sphere_in_water_um2_per_um3": {"400 to 700 nm": 11, "700 to 1350 nm": 3.7}, "mean_interband_ε2_from_800_to_2500_nm": 49}, "ground_state": {"method": "r²SCAN", "program": "dft", "energy_above_hull_meV_per_atom": 0, "magnetic_order": "ferromagnetic", "kind_of_order_is_decided_in_this_method": false}, "notes_on_the_results": {"notes": ["The free electrons' plasma energy is 3.69 eV (5.3 along a, 2.7 along b and 2.4 along c). The plasmon is given for light polarised along a, where the crystal conducts best. With the transitions between bands, the lowest plasmon lies at 11.00 eV, where that polarisation's ε₁ rises through zero and ε₂, with the free electrons' part, is 1.4.", "For light polarised along a, the ε₂ of the transitions between bands is already over 1 at 0.3 eV, the lowest energy that is looked at, so no onset is given. A clear window, in which it stays under 1 just above the plasmon, is looked for only where the plasmon lies under 5 eV.", "At 633 nm, by axis, ε is −4.7 + 27i along a, 3.0 + 30i along b and −1.0 + 25i along c. Depending on the polarisation, it reflects 62% along a, 59% along b and 58% along c, a contrast of 4 points.", "The absorption of a small sphere of it in water has no strong, clear peak between 0.5 and 5 eV, but rises to 55 μm² per μm³ by 5 eV. The sphere's plasmon needs ε₁ near −3.5 and a small ε₂.", "From 0.3 eV, the lowest energy that is looked at, to 3.19 eV, ε₁ is negative for one polarisation and positive for another. But to count as hyperbolic it has to be larger in size than ε₂ in both, and no such range is 0.05 eV wide. Within that stretch it comes nearest at 0.32 eV, where ε is −171 + 176i along a, 5.5 + 106i along b and 41 + 105i along c.", "The remaining notes are on the crystal's structure and ground state.", "The magnetic order is undecided, since the lowest states are too close to rank with confidence. DFT often gives a metal weak moments that the real one lacks, so this one's may not be real."]}, "run_times": {"this_property": ["r²SCAN single point with independent-particle optics (6 atoms, 800 k-points, 400-point k-mesh for the optics, 122 bands, k·p interpolation between the k-points, spin-polarised): 3.8 min on 4 vCPUs (AMD EPYC)."]}}